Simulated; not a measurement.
{"formula": "MgZrTi", "space_group": "Cmcm", "property": "electric field gradients and quadrupole couplings", "method": {"name": "r²SCAN", "program": "dft", "known_error": "In our tests on 74 crystals, none a known magnet or with a U, 83 quadrupole couplings lay typically 10% from the measured ones, but small ones can be far off, and in four salts with nearly degenerate d orbitals Fe's Mössbauer splittings were mostly 1.6 to 3 times too large."}, "notes": ["The gradients are for atoms at rest. Vzz is the tensor's principal value of largest size. A coupling is the size of eQVzz/h, for the isotope's tabulated quadrupole moment Q (Stone, IAEA, INDC(NDS)-0833, 2021).", "The gradients are those of the magnetic state, whose order, uneven filling of the orbitals or slight distortion can give a site a gradient or an asymmetry that the structure's symmetry forbids. Where it makes a site's atoms differ, the largest is given. An NQR line leaves out the hyperfine field of that order, which would split it."], "caution": "Some of these results are doubtful; see the notes after them.", "structure": {"cell": {"a": 4.137, "b": 14.465, "c": 4.25}, "sites": [["Mg", "4c", 0, 0.2492, 0.25], ["Zr", "4c", 0, 0.9241, 0.25], ["Ti", "4c", 0, 0.5715, 0.25]], "relaxed_in": "r²SCAN", "starting_structure": "a calculated one from the Alexandria database"}, "values": {"sites": {"Mg": {"Vzz_1e21_V_per_m2": -1.65, "asymmetry": 0.03, "isotope": "25Mg", "quadrupole_coupling_size_MHz": 7.93, "highest_NQR_line_MHz": 2.38}, "Zr": {"Vzz_1e21_V_per_m2": 2.04, "asymmetry": 0.61, "isotope": "91Zr", "quadrupole_coupling_size_MHz": 8.69, "highest_NQR_line_MHz": 2.45}, "Ti": {"Vzz_1e21_V_per_m2": -0.21, "asymmetry": 0.79, "Vzz_axis": "along b", "isotope": "49Ti", "quadrupole_coupling_size_MHz": 1.27, "highest_NQR_line_MHz": 0.253}}}, "ground_state": {"method": "r²SCAN", "program": "dft", "energy_above_hull_meV_per_atom": 53, "magnetic_order": "antiferromagnetic"}, "notes_on_the_results": {"notes": ["At Ti, a coarser mesh of k-points changes the gradient by 5%.", "At Mg and Zr, a coarser mesh of k-points may change the gradient by up to a quarter, or by 0.04 × 10²¹ V/m² where it is small.", "The remaining notes are on the crystal's structure and ground state.", "Only some starts reach its moments, and DFT often gives such a metal moments that the real one lacks, so this one's may not be real."]}, "run_times": {"this_property": ["r²SCAN single point with electric field gradients, 2 runs (12 atoms, spin-polarised): 50 s (336 k-points) and 2.4 min (756 k-points) on 16 vCPUs (Intel Xeon)."]}}